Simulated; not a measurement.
{"formula": "CaV2O6", "space_group": "C2/m", "property": "an insulator's quasiparticle gap, with spin–orbit coupling", "method": {"name": "G₀W₀ with spin–orbit coupling, starting from the crystal as relaxed in r²SCAN", "program": "dft", "run_in": "G₀W₀ from r²SCAN", "as_run": ["G₀W₀ from r²SCAN, by the DFT code, on the structure that r²SCAN relaxed in the DFT code, with the screening's full dependence on frequency and without phonons."], "in_general": "One step of many-body perturbation theory corrects the band edges, usually r²SCAN's. With elements beyond Ni, each then moves as spin–orbit coupling moves it in r²SCAN. Excitons and phonons are left out. On 23 heavy-atom crystals it missed measured gaps by 0.2 eV on average and 0.9 at worst, mostly too wide. Beyond those, CsF's was 0.8 too narrow. Those tests extrapolated the basis, where this calculation takes the DFT code's correction for it, and their errors needn't hold where compact d or f levels form a band edge. The DFT code calculates the quasiparticle levels, and r²SCAN's with and without the coupling. Our own scripts extrapolate the first in k-points, apply the DFT code's correction for the incomplete basis, interpolate them onto the crystal's denser bands, and add the coupling's effect.", "caveats": ["No parameter was fitted to measurement, but r²SCAN is G₀W₀'s usual start here because it came nearest to measured gaps in tests, which may have included this crystal."]}, "notes": ["G₀W₀ from r²SCAN, by the DFT code, on the structure that r²SCAN relaxed in the DFT code, with the screening's full dependence on frequency and without phonons."], "caution": "Some of these results are doubtful; see the notes after them.", "structure": {"cell": {"a": 10.114, "b": 3.636, "c": 7.131, "beta": 103.5}, "sites": [["Ca", "2a", 0, 0, 0], ["V", "4i", 0.2362, 0, 0.6712], ["O", "4i", 0.0902, 0, 0.7284], ["O", "4i", 0.246, 0, 0.3964], ["O", "4i", 0.3601, 0, 0.874]], "relaxed_in": "r²SCAN", "starting_structure": "a calculated one from the Materials Project"}, "values": {"band_gap_by_G₀W₀_in_eV": 4.88, "least_direct_gap_by_G₀W₀_in_eV": 4.97, "excess_of_the_least_direct_gap_over_the_band_gap_by_G₀W₀_in_eV": 0.09}, "notes_on_the_results": {"notes": ["Band gap by G₀W₀: 4.88 eV, indirect, from the zone-boundary point k = (1, 0, 0) to the zone-boundary point k = (0.5, 0.5, 0). The least direct gap is 4.97 eV, at the zone-boundary point k = (1, 0, 0). Here k is in the reciprocal axes of the conventional cell. No atom is heavy enough for spin–orbit coupling to matter, so it wasn't calculated.", "In r²SCAN, G₀W₀'s two edge states lie 3.20 eV apart. With bare exact exchange in place of r²SCAN's exchange and correlation they would lie 16.0 eV apart, so screening takes back 11.1 eV. The quasiparticles' weights Z are 0.73 at the top and 0.73 at the bottom.", "Convergence: 48 k-points, with the screening and the empty bands cut off at 100 eV, give an unconverged 5.20 eV between the final edge states. Extrapolating the mesh, from 24 and 48 points, changes that by 0.00 eV. The DFT code's own correction for the incomplete basis, taken from two further runs on that finer mesh, one without it and one with it and with the program's own choice of bands and screening cutoff, changes those states' separation by −0.32 eV. The numerical error is about ±0.25 eV, mostly from the basis. That error's share from the basis isn't measured for this crystal, but is taken as 40% of the correction, and at least 0.25 eV.", "The compact d levels of V converge very slowly with the basis in GW, so where they form a band edge, the gap rests on the DFT code's correction for that basis, and may be off by a few tenths of an eV. But its accuracy isn't established for V, where the error may be larger."], "on_the_method": {"caveats": ["The compact d levels of V converge very slowly with the basis in GW, so where they form a band edge, the gap rests on the DFT code's correction for that basis, and may be off by a few tenths of an eV. But its accuracy isn't established for V, where the error may be larger.", "The numerical error is about ±0.25 eV, mostly from the basis. That error's share from the basis isn't measured for this crystal, but is taken as 40% of the correction, and at least 0.25 eV."], "uncertainty_of_the_calculation": {"band gap": "0.25 eV"}}}, "run_times": {"this_calculation": ["G₀W₀@r²SCAN quasiparticle energies with their ground state, 2 runs (9 atoms, 326 bands, 100 eV screening cutoff): 31 s (24 k-points) and 61 s (48 k-points) on 4 vCPUs (Intel Xeon).", "G₀W₀@r²SCAN quasiparticle energies without the basis correction, with their ground state (9 atoms, 48 k-points, 326 bands, 100 eV screening cutoff): 40 s on 4 vCPUs (Intel Xeon).", "G₀W₀@r²SCAN quasiparticle energies with the basis correction, with their ground state (9 atoms, 48 k-points, 230 bands, 101 eV screening cutoff): 41 s on 4 vCPUs (Intel Xeon).", "r²SCAN single point with band energies (9 atoms, 100 k-points, bands at 15 k-points): 11 s on 4 vCPUs (Intel Xeon).", "Together these used 12 vCPU-minutes."]}}